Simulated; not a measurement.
{"material": "amorphous Sn₅₁Zn₄₉ oxide", "family": "amorphous oxide semiconductors", "design": {"base": "Zn", "second": "Sn", "second_percent": 51, "third": null, "third_percent": 0, "fourth": null, "fourth_percent": 0}, "nominal_atomic_percent": {"O": 60.16, "Sn": 20.32, "Zn": 19.52}, "method": "One cell of this glass, which learned potentials quenched from the melt and DFT then relaxed. One cell's values scatter about the glass's. Springs kept the hot anions from pairing. So fast a quench leaves more disorder than a real glass has, and the composition may really crystallise or unmix. VASP then calculated the cells in r²SCAN+rVV10 at one k-point, without spin. A cell counts as relaxed if no force is over 0.15 eV/Å. A learned potential proposes how the ions follow a strain or a field, and directions in which it slides are pinned. That can leave one cell's modulus a fifth too high. The moduli are Voigt's averages, an upper bound. Neighbours are counted within 1.32 times the cation's usual distance to its three nearest anions, and their means are over the cations. The mean bond length averages each kind of bond's median. The formation energy is from the elements' crystals and molecules, whose runs had their own cutoff and k-meshes, with no correction. The electrons' responses are plain r²SCAN's. The spectrum is of independent electrons on a finer mesh, with the empty bands raised by HSE06's shift. Tauc's line is fitted where α is 30,000 to 200,000 per cm, and no gap is given where it ends well below the cells' lowest transitions. The index is at 633 nm, from ε∞ in a finite field, with that spectrum's dispersion.", "check_against_measurements": {"summary": "Against measurements on dense films and bulk glasses of oxides and oxynitrides, this method's mean error, and its root-mean-square error in a change, were: density 1% low and 5% (45 cases); Young's modulus 18% low and 21% (29 cases); index 1% high and 3% (34 cases); dielectric constant κ 3% low and 37% (76 cases); Tauc gap 13% low and 23% (31 cases, and 1 with no value). Over amorphous materials of all sorts, they were 1% high and 2% for 50 bond lengths, and 1% high and 13% for 53 coordination numbers. No formation energy or thermal conductivity was compared.", "properties": {"density": {"bar": "met", "least_change_taken_as_resolved": "12%"}, "Young's modulus": {"bar": "missed, with an error in a change of 21% (23% among films), against a bar of 11% and 64% for predicting no change", "least_change_taken_as_resolved": "26%"}, "refractive index": {"bar": "missed, with an error in a change of 4.1% among films, against a bar of 3.5% and 19% for predicting no change", "least_change_taken_as_resolved": "7%"}, "dielectric constant κ": {"bar": "missed, with an error in a change of 37% (45% among films), against a bar of 15% and 90% for predicting no change", "least_change_taken_as_resolved": "57%"}, "mean bond length": {"bar": "missed, with an error in a change of 2.7% among films, against a bar of 2% and 22% for predicting no change", "least_change_taken_as_resolved": "4%"}, "mean coordination number": {"bar": "missed, with an error in a change of 13% (15% among films), against a bar of 10% and 69% for predicting no change", "least_change_taken_as_resolved": "17%"}}}, "atoms_in_the_cell": {"O": 59, "Sn": 20, "Zn": 19}, "density_g_per_cm3": 6.306, "youngs_modulus_gpa": 114.717, "mean_coordination": 5.308, "mean_bond_length_angstrom": 2.04, "formation_energy_ev_per_atom": -1.692, "bulk_modulus_gpa": 113.537, "shear_modulus_gpa": 43.075, "failures": [], "structure_from_the_learned_potential": {"cubic_cell_side_angstrom": 10.64, "positions_angstrom": {"O": [[6.416, 5.447, 3.023], [1.693, 8.406, 0.584], [5.244, 5.676, 8.342], [9.187, 1.245, 3.999], [9.626, 3.86, 6.449], [7.422, 1.309, 8.546], [0.807, 8.643, 8.336], [9.887, 6.051, 8.537], [9.566, 1.264, 6.9], [1.768, 6.081, 2.351], [3.223, 3.686, 8.615], [10.299, 6.276, 0.497], [0.302, 3.028, 2.774], [3.819, 2.49, 1.735], [3.228, 3.943, 3.756], [4.386, 1.273, 6.755], [9.627, 6.616, 2.938], [3.531, 10.208, 9.395], [7.625, 6.254, 0.077], [5.084, 9.075, 4.253], [0.176, 0.292, 9.994], [6.737, 0.042, 5.868], [7.735, 6.062, 5.993], [4.331, 5.082, 0.774], [0.383, 4.909, 4.379], [1.757, 1.004, 7.568], [6.684, 0.488, 2.786], [2.404, 1.721, 10.17], [3.174, 7.521, 7.475], [1.354, 3.803, 0.697], [7.543, 3.824, 9.266], [3.844, 7.473, 2.662], [2.332, 7.447, 4.749], [5.158, 6.052, 5.255], [2.291, 6.036, 9.801], [5.868, 8.66, 7.549], [6.801, 3.355, 6.655], [10.435, 7.175, 6.179], [6.693, 10.387, 10.528], [0.219, 9.775, 6.045], [6.523, 2.886, 1.376], [2.036, 5.149, 6.493], [3.407, 0.795, 3.843], [8.473, 3.787, 3.877], [1.168, 1.775, 4.784], [9.297, 8.87, 1.263], [6.02, 2.886, 4.08], [6.293, 7.921, 1.745], [3.76, 10.057, 1.628], [10.054, 3.181, 9.293], [1.191, 0.977, 1.657], [5.042, 2.402, 9.616], [1.146, 9.429, 3.305], [8.733, 1.376, 0.836], [4.535, 7.697, 10.398], [8.894, 9.476, 8.512], [2.99, 9.659, 5.752], [9.302, 3.907, 1.13], [7.65, 8.045, 3.92]], "Sn": [[3.203, 5.619, 8.041], [9.085, 4.97, 10.051], [0.038, 10.616, 7.924], [5.668, 7.243, 3.597], [7.828, 2.152, 2.742], [2.192, 2.249, 3.015], [1.571, 8.3, 6.414], [3.23, 3.509, 0.035], [2.162, 10.415, 0.302], [3.473, 1.429, 8.504], [8.168, 7.33, 1.732], [10.618, 2.222, 0.412], [0.084, 4.992, 2.133], [8.631, 2.744, 7.795], [3.079, 6.817, 0.913], [6.842, 1.755, 10.4], [10.163, 2.981, 4.732], [2.296, 5.522, 4.445], [6.836, 4.603, 4.921], [3.118, 9.248, 3.638]], "Zn": [[9.482, 7.811, 7.804], [5.08, 3.967, 2.513], [5.379, 9.289, 0.718], [0.687, 7.225, 9.739], [0.082, 5.343, 6.852], [7.292, 10.175, 7.679], [2.606, 0.952, 5.794], [4.265, 8.59, 8.683], [6.112, 6.856, 6.847], [0.028, 0.014, 4.342], [9.063, 6.952, 4.82], [4.87, 0.943, 2.512], [5.771, 6.16, 10.315], [5.781, 3.787, 8.303], [7.161, 9.897, 4.161], [0.313, 8.218, 2.079], [8.749, 10.092, 10.546], [5.972, 1.797, 5.712], [4.944, 9.74, 6.152]]}}, "structure_relaxed_by_dft": {"cubic_cell_side_angstrom": 10.629, "positions_angstrom": {"O": [[6.46, 5.47, 3.012], [1.696, 8.394, 0.584], [5.233, 5.66, 8.325], [9.183, 1.24, 3.988], [9.614, 3.861, 6.445], [7.423, 1.31, 8.541], [0.811, 8.637, 8.332], [9.865, 6.034, 8.524], [9.554, 1.269, 6.889], [1.77, 6.064, 2.345], [3.208, 3.675, 8.611], [10.303, 6.251, 0.495], [0.305, 3.025, 2.778], [3.819, 2.48, 1.728], [3.23, 3.94, 3.744], [4.379, 1.27, 6.752], [9.609, 6.592, 2.938], [3.534, 10.2, 9.394], [7.618, 6.256, 0.072], [5.083, 9.074, 4.251], [0.173, 0.277, 9.988], [6.73, 0.054, 5.863], [7.72, 6.065, 5.998], [4.333, 5.074, 0.773], [0.392, 4.904, 4.387], [1.749, 1.003, 7.57], [6.688, 0.516, 2.782], [2.388, 1.716, 10.169], [3.161, 7.506, 7.467], [1.349, 3.794, 0.698], [7.532, 3.825, 9.263], [3.836, 7.459, 2.665], [2.318, 7.445, 4.743], [5.138, 6.031, 5.234], [2.287, 6.024, 9.793], [5.858, 8.655, 7.543], [6.806, 3.349, 6.644], [10.424, 7.173, 6.177], [6.684, 10.378, 10.516], [0.226, 9.777, 6.031], [6.525, 2.9, 1.368], [2.046, 5.137, 6.481], [3.409, 0.792, 3.84], [8.468, 3.777, 3.88], [1.175, 1.782, 4.786], [9.275, 8.841, 1.27], [5.99, 2.917, 4.076], [6.276, 7.931, 1.751], [3.752, 10.042, 1.63], [10.045, 3.174, 9.284], [1.187, 0.976, 1.665], [5.032, 2.394, 9.611], [1.147, 9.411, 3.293], [8.732, 1.375, 0.826], [4.531, 7.68, 10.381], [8.879, 9.462, 8.5], [2.987, 9.651, 5.751], [9.279, 3.898, 1.144], [7.648, 8.043, 3.928]], "Sn": [[3.197, 5.606, 8.036], [9.073, 4.963, 10.048], [0.03, 10.603, 7.914], [5.658, 7.245, 3.597], [7.855, 2.163, 2.709], [2.199, 2.248, 3.015], [1.567, 8.298, 6.409], [3.227, 3.502, 0.041], [2.156, 10.398, 0.31], [3.464, 1.428, 8.501], [8.138, 7.307, 1.751], [10.621, 2.207, 0.4], [0.081, 4.982, 2.138], [8.619, 2.75, 7.786], [3.078, 6.809, 0.912], [6.834, 1.752, 10.389], [10.157, 2.971, 4.738], [2.307, 5.523, 4.438], [6.836, 4.604, 4.914], [3.117, 9.241, 3.634]], "Zn": [[9.458, 7.789, 7.81], [5.091, 3.975, 2.497], [5.367, 9.282, 0.703], [0.686, 7.224, 9.733], [0.09, 5.338, 6.841], [7.27, 10.166, 7.675], [2.6, 0.955, 5.792], [4.247, 8.58, 8.669], [6.094, 6.857, 6.835], [0.028, 0.007, 4.314], [9.06, 6.961, 4.827], [4.873, 0.944, 2.504], [5.771, 6.149, 10.286], [5.777, 3.774, 8.288], [7.155, 9.901, 4.15], [0.309, 8.183, 2.083], [8.745, 10.063, 10.54], [5.952, 1.802, 5.687], [4.937, 9.749, 6.146]]}}, "run_times": ["melt and quench on the learned potential PET-MAD-S 1.6 (with VASP's single points, to correct its pressure), 6 runs (98 to 100 atoms): 1,835 to 3,800 s each on 16 vCPUs (AMD EPYC, Intel Xeon).", "r²SCAN+rVV10 relaxation in VASP, 6 runs (98 to 100 atoms): 614 to 2,102 s each on 16 vCPUs (AMD EPYC, Intel Xeon).", "r²SCAN response to a field in VASP, 4 runs (98 to 100 atoms): 1,314 to 4,742 s each on 16 vCPUs (AMD EPYC, Intel Xeon).", "r²SCAN+rVV10 force constants in VASP, 4 runs (98 to 100 atoms): 1,503 to 3,059 s each on 16 vCPUs (AMD EPYC, Intel Xeon).", "r²SCAN+rVV10 elastic constants in VASP, 6 runs (98 to 100 atoms): 2,232 to 4,929 s each on 16 vCPUs (AMD EPYC, Intel Xeon).", "HSE06 levels in VASP, 4 runs (98 to 100 atoms): 208 to 422 s each on 16 vCPUs (AMD EPYC, Intel Xeon).", "r²SCAN optical spectrum in VASP, 4 runs (98 to 100 atoms): 1,428 to 1,969 s each on 16 vCPUs (AMD EPYC, Intel Xeon)."]}